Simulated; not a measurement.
{"formula": "Hf3Co8Pd", "space_group": "R3m", "property": "Bader charges", "method": {"name": "r²SCAN, with Bader's analysis of the density", "program": "our DFT code", "known_error": "In our tests on over 100 crystals, our DFT code's and VASP's mean charges of an element differed by 0.01 e in the median, and by about 0.3 e at most, in perchlorates, where our DFT code's match a calculation with all the electrons."}, "notes": ["Sites are numbered by element in the order of the structure's list, and are given only where an element's atoms differ by 0.05 e or more.", "A Bader charge is not an oxidation state: in a salt it's usually smaller, and in an alloy it also counts how the atoms share the space.", "Our own script averages the atoms' charges, and gives any maximum of the density on a bond between two like atoms of a non-metal or metalloid to those atoms.", "Electrons between the atoms, as in an electride, count as an atom's unless the density has a maximum there.", "The values leave out spin–orbit coupling.", "The remaining notes are on the crystal's structure and ground state.", "r²SCAN puts the magnetic metals Cr, Fe and Co too low in energy beside many of their compounds, so one that has been made can seem unstable, most of all where that element is among its competing phases.", "r²SCAN can give a metal moments that are too large, or that the real one lacks, and can choose the wrong order."], "structure": {"cell": {"a": 4.848, "c": 23.576}, "sites": [["Hf", "3a", 0, 0, 0], ["Hf", "3a", 0, 0, 0.1297], ["Hf", "3a", 0, 0, 0.5142], ["Co", "3a", 0, 0, 0.32], ["Co", "3a", 0, 0, 0.8184], ["Co", "9b", 0.1664, 0.8336, 0.402], ["Co", "9b", 0.17, 0.83, 0.9015], ["Pd", "3a", 0, 0, 0.6339]], "relaxed_in": "r²SCAN", "starting_structure": "a calculated one, made by putting other elements into a structure from the Materials Project or the Crystallography Open Database and relaxing it with the learned potential PET-OMat"}, "values": {"mean_charges_e": {"Hf": 1.53, "Co": -0.48, "Pd": -0.75}, "charges_of_unlike_sites_e": {"Hf1": 1.63, "Hf2": 1.46, "Hf3": 1.51, "Co1": -0.27, "Co2": -0.62, "Co3": -0.52, "Co4": -0.47}, "mean_basin_volumes_Å3": {"Hf": 13.2, "Co": 12.9, "Pd": 17.4}}, "ground_state": {"method": "r²SCAN", "program": "our DFT code", "energy_above_hull_meV_per_atom": 36, "magnetic_order": "ferromagnetic"}, "run_times": {"this_property": ["Our DFT code, r²SCAN single point with Bader charges (12 atoms, 784 k-points, spin-polarised): 73 s on 16 vCPUs (AMD EPYC)."]}}